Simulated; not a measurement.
{"formula": "KSb3O4Br2", "space_group": "Amm2", "property": "Bader charges", "method": {"name": "r²SCAN, with Bader's analysis of the density", "program": "our DFT code", "known_error": "In our tests on over 100 crystals, our DFT code's and VASP's mean charges of an element differed by 0.01 e in the median, and by about 0.3 e at most, in perchlorates, where our DFT code's match a calculation with all the electrons."}, "notes": ["A Bader charge is not an oxidation state: in a salt it's usually smaller, and in an alloy it also counts how the atoms share the space.", "Our own script averages the atoms' charges, and gives any maximum of the density on a bond between two like atoms of a non-metal or metalloid to those atoms.", "The values leave out spin–orbit coupling.", "The remaining notes are on the crystal's structure and ground state.", "The gap in r²SCAN is typically 20 to 30% too narrow, by our tests."], "values": {"mean_charges_e": {"K": 0.84, "Sb": 1.92, "O": -1.29, "Br": -0.71}, "mean_basin_volumes_Å3": {"K": 17.9, "Sb": 19.0, "O": 13.7, "Br": 33.3}}, "structure": {"cell": {"a": 5.447, "b": 5.443, "c": 13.225}, "sites": [["K", "2a", 0, 0, 0], ["Sb", "2a", 0, 0, 0.284], ["Sb", "2b", 0.5, 0, 0.4389], ["Sb", "2b", 0.5, 0, 0.7815], ["O", "8f", 0.2633, 0.236, 0.3601], ["Br", "2a", 0, 0, 0.6387], ["Br", "2b", 0.5, 0, 0.1234]], "relaxed_in": "r²SCAN", "starting_structure": "a calculated one, made by putting other elements into a structure from the Materials Project or the Crystallography Open Database and relaxing it with the learned potential PET-OMat"}, "ground_state": {"method": "r²SCAN", "program": "our DFT code", "energy_above_hull_meV_per_atom": 54, "magnetic_order": "none"}, "run_times": {"this_property": ["Our DFT code, r²SCAN single point with Bader charges (10 atoms, 200 k-points): 31 s on 4 vCPUs (Intel Xeon)."]}}